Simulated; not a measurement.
{"subject": "Diffusion of S in place of Co, with one Co vacancy, along the coincidence interface of Si-terminated CoSi2(111) with N-terminated wurtzite AlN(000-1)", "series": ["Vacancies, alone or with a guest, diffusing along the coincidence interface of Si-terminated CoSi2(111) with N-terminated wurtzite AlN(000-1), in which the moving element changes", "Diffusion of S in place of Co, with one Co vacancy, along interfaces of CoSi2 (fluorite), in which the liner or cap changes"], "method": "Plane-wave PAW r²SCAN, at a cutoff of 510 eV, with no spin–orbit coupling, zero-point energy, tunnelling or entropy. The periodic cell has 212 sites and one defect, 11.3 Å from its images. Its size is fixed, as are the atoms at its second interface, 12.4 Å away through the CoSi2 and 10.2 Å on the other side. The perfect crystal's cell has 96 sites, and meshes that are about as dense. The perfect crystal's lowest form was also relaxed in r²SCAN in a cell of 324 sites. That changes its lowest energy by -0.11 eV in r²SCAN, and the segregation energies count from there. PBEsol and RPBE take r²SCAN's change. The perfect crystal's barriers are still the smaller cell's. A learned potential proposed the defect's forms and the hops between them, some of several atoms at once, from 4.5 Å into the CoSi2, where heights are negative, to 1.0 Å beyond the interface. The guest wasn't tried on the sites of the AlN or inside that, where it may lie lower. An optimiser of ours then relaxed on r²SCAN's forces the forms that might be lowest, and the forms and saddles of the lowest routes, aiming at 0.03 eV/Å, on 4 k-points and with a Gaussian smearing of 0.25 eV. Those runs had no spin. It passed by those of the host's hops that the potential, corrected by the case's DFT results, put about 0.3 eV or more under their route's top. For some lesser hop it found only a path that stays under the route's top, and no saddle. Hops in which atoms pass from site to site in a ring round the cell, or that take an antisite about half its width from the rest of the defect, were left out. Each relaxed hop was traced from end to end, in steps that move no atom by more than about 1 Å, so a short one may have no points but its ends and its top. No frequencies were calculated. Each energy is a single point on 25 k-points, with a search for lower electronic states, extrapolated from a smearing of 0.15 eV. There the program solves a few k-points and interpolates to the rest, and the search's trials take a coarser mesh. The other methods are such single points on r²SCAN's deciding structures, on 25 k-points, scaled to their own volume of CoSi2: PBEsol (480 eV, lengths × 0.9993) and RPBE (480 eV, lengths × 1.0144). Lengths, charges and moments are r²SCAN's. A route is a chain of hops that carries S on without end, at least partly along the named direction, and its migration barrier is its highest point over that defect's lowest form. A guest and its vacancy or extra atom travel together, within about half the cell's width, so routes on which they part are left out. Of the host's atoms only Co was sent from site to site, so forms and routes with antisites weren't sought, though any that turned up count. They could raise or lower the barrier. Each migration barrier counts from the lowest state in its own cell, so where the interface binds the mover it can have a higher one than the crystal and still carry more.", "known_errors": "In random cases without a gap, a second search, twice as hard and on another potential, changed the easiest direction's value by 0.03 eV on average (2% of the mean value), and by over 0.1 eV in 4 of 32, and the other direction's by 0.02 eV on average (1% of the mean value), and by over 0.1 eV in 3 of 32. In tests, mostly of metals' grain boundaries, a new search in a cell of about twice the area changed the easiest direction's value by 0.15 eV on average (8% of the mean value), and by over 0.1 eV in 7 of 12, and the other direction's by 0.13 eV on average (6% of the mean value), and by over 0.1 eV in 3 of 11. One ordered boundary or interface at 0 K isn't a real one, which is more disordered and has many routes. ", "lab_check": "This sort missed its lab check, of activation energies along wires' interfaces. Differences between liners or caps were off by 0.39 eV, or 128% of their measured size. Real liners and caps are often amorphous, and ours are crystals.", "clean_interface": {"method": "r²SCAN", "surface_cells_of_wire_and_partner": [9, 13], "angle_between_their_shortest_lattice_vectors_deg": 13.9, "wire_strain_percent": 0, "partner_principal_strains_percent": [0.7, 0.7], "wire_thickness_A": 12.4, "partner_thickness_A": 10.2, "wire_atoms_in_a_full_layer": 27, "wire_atoms_added_at_the_interface": 0, "wires_outer_layers": [{"atoms": 27, "spacing_from_the_partners_first_layer_A": 2.49}], "pairs_across_the_interface": {"Co-Al": {"shortest_A": 2.85, "within_2.96_A": {"pairs_per_nm2": 0.9, "mean_A": 2.85}}, "Co-N": {"shortest_A": 2.1, "within_2.36_A": {"pairs_per_nm2": 2.7, "mean_A": 2.16}}, "Si-Al": {"shortest_A": 2.71, "within_2.78_A": {"pairs_per_nm2": 5.4, "mean_A": 2.74}}, "Si-N": {"shortest_A": 1.81, "within_2.18_A": {"pairs_per_nm2": 9.1, "mean_A": 1.85}}}, "a_layer_of_the_wire": "It has 3 planes, over which its values are means. The outermost plane is 1.77 Å from the partner's first layer.", "work_of_separation_J_m2": 3.28, "work_of_adhesion_against_a_perfect_face_J_m2": 3.28, "work_of_parting_one_layer_within_the_wire_J_m2": 2.78, "found_by": "learned potentials' searches over translations and the number of the wire's formula units, with the lowest forms relaxed in r²SCAN. The orientation and termination were chosen, and the interface was kept sharp."}, "doubts": ["Some of these results are doubtful; see the notes after them."], "in_the_perfect_crystal": [{"defect": "S in place of Co, with one Co vacancy", "searched": {"PET-MAD": {"starts": 104, "forms": 58, "paths": 226}, "r²SCAN": {"forms": 4, "paths": 3, "further_tops_looked_at": 1}}, "forms": [{"form": "A", "S": {"neighbours_A": {"Si": [2.38, 2.38, 2.48, 2.49, 2.49, 2.49, 2.68, 2.69]}, "next_atom_beyond_those_A": 3.6, "Voronoi_volume_A3": 13.7, "from_the_nearest_Co_site_A": 0.21, "Bader_charge_e": -1.47}, "emptiest_Co_site_before_it_was_emptied": {"neighbours_A": {"Si": [2.3, 2.3, 2.3, 2.3, 2.3, 2.3, 2.3, 2.3]}, "next_atom_beyond_those_A": 3.76, "Voronoi_volume_A3": 10.6}, "nearest_atom_to_that_site_now_A": 1.99, "S_to_that_A": 3.97, "over_the_lowest_form_eV": {"r²SCAN": 0.0}}, {"form": "B", "S": {"neighbours_A": {"Co": [2.28, 2.28], "Si": [2.39, 2.4, 2.64, 2.73]}, "next_atom_beyond_those_A": 2.93, "Voronoi_volume_A3": 15.7, "from_the_nearest_Co_site_A": 1.8, "Bader_charge_e": -0.95}, "antisites": ["S on Si, 2.3 Å from the empty site", "Si on Co, 3.8 Å from the empty site"], "element_of_the_empty_site": "Co", "emptiest_Co_site_before_it_was_emptied": {"neighbours_A": {"Si": [2.3, 2.3, 2.3, 2.3, 2.3, 2.3, 2.3, 2.3]}, "next_atom_beyond_those_A": 3.76, "Voronoi_volume_A3": 10.6}, "nearest_atom_to_that_site_now_A": 0.05, "S_to_that_A": 2.73, "host_atoms_well_off_their_sites": 1, "over_the_lowest_form_eV": {"r²SCAN": 0.58}}, {"form": "C", "S": {"neighbours_A": {"Co": [2.18], "Si": [2.39, 2.43, 2.44, 2.47, 2.49, 2.51, 2.65]}, "next_atom_beyond_those_A": 3.65, "Voronoi_volume_A3": 12.7, "from_the_nearest_Co_site_A": 0.07, "Bader_charge_e": -1.42}, "antisites": ["Co on Si, 2.3 Å from the empty site", "Si on Co, 3.8 Å from the empty site"], "element_of_the_empty_site": "Co", "emptiest_Co_site_before_it_was_emptied": {"neighbours_A": {"Si": [2.3, 2.3, 2.3, 2.3, 2.3, 2.3, 2.3, 2.3]}, "next_atom_beyond_those_A": 3.76, "Voronoi_volume_A3": 10.6}, "nearest_atom_to_that_site_now_A": 0.11, "S_to_that_A": 3.72, "host_atoms_well_off_their_sites": 2, "over_the_lowest_form_eV": {"r²SCAN": 2.02}}], "main_hops": [{"hop": 1, "between_forms": ["C", "A"], "atoms_that_move_A": [["Co", 2.1], ["Si", 1.91]], "Co_at_the_top": {"neighbours_A": {"S": [2.27], "Si": [2.29, 2.3, 2.31, 2.38], "Co": [2.66]}, "next_atom_beyond_those_A": 3.21, "Voronoi_volume_A3": 14.5, "Bader_charge_e": -0.18}, "top_over_its_two_ends_eV": {"r²SCAN": [0.37, 2.39]}, "top_over_the_lowest_form_eV": {"r²SCAN": 2.39}}, {"hop": 2, "between_forms": ["B", "C"], "atoms_that_move_A": [["Co", 2.07], ["S", 1.73]], "S_at_the_top": {"neighbours_A": {"Co": [2.27], "Si": [2.37, 2.37, 2.39, 2.56, 2.62, 2.68, 2.83]}, "next_atom_beyond_those_A": 3.34, "Voronoi_volume_A3": 13.7, "Bader_charge_e": -1.32}, "top_over_its_two_ends_eV": {"r²SCAN": [1.8, 0.37]}, "top_over_the_lowest_form_eV": {"r²SCAN": 2.39}}, {"hop": 3, "between_forms": ["C", "C"], "atoms_that_move_A": [["Si", 1.82], ["Si", 1.82]], "Si_at_the_top": {"neighbours_A": {"Co": [2.21], "Si": [2.33, 2.34, 2.49, 2.5, 2.62, 2.75]}, "next_atom_beyond_those_A": 3.04, "Voronoi_volume_A3": 14.1, "Bader_charge_e": -0.12}, "top_over_its_two_ends_eV": {"r²SCAN": [0.39, 0.39]}, "top_over_the_lowest_form_eV": {"r²SCAN": 2.41}}], "lowest_route_in_any_direction": {"hops_in_a_repeat": 10, "repeat_A": 3.76, "highest_hop": 3, "migration_barrier_eV": {"r²SCAN": 2.41, "PBEsol": 2.34, "RPBE": 2.1}}}], "at_the_interface": [{"defect": "S in place of Co, with one Co vacancy", "searched": {"PET-MAD": {"starts": 542, "forms": 520, "paths": 473}, "r²SCAN": {"forms": 75, "paths": 32, "further_tops_looked_at": 21}}, "forms": [{"form": "A", "S": {"height_A": -1.3, "neighbours_A": {"Si": [2.23, 2.23, 2.29]}, "next_atom_beyond_those_A": 2.79, "Voronoi_volume_A3": 17.9, "from_the_nearest_Co_site_A": 0.8, "Bader_charge_e": -1.46}, "emptiest_Co_site_before_it_was_emptied": {"height_A": -1.86, "neighbours_A": {"Si": [2.23, 2.23, 2.25, 2.33, 2.35, 2.42, 2.58]}, "next_atom_beyond_those_A": 3.04, "Voronoi_volume_A3": 12.7}, "nearest_atom_to_that_site_now_A": 1.19, "S_to_that_A": 4.87, "host_atoms_well_off_their_sites": 1, "over_the_lowest_form_eV": {"r²SCAN": 0.0}}, {"form": "B", "S": {"height_A": -1.36, "neighbours_A": {"Si": [2.15, 2.29, 2.3, 2.55]}, "next_atom_beyond_those_A": 2.89, "Voronoi_volume_A3": 15.5, "from_the_nearest_Co_site_A": 0.87, "Bader_charge_e": -1.53}, "emptiest_Co_site_before_it_was_emptied": {"height_A": -1.9, "neighbours_A": {"Si": [2.21, 2.25, 2.26, 2.27, 2.37, 2.41, 2.63]}, "next_atom_beyond_those_A": 2.93, "Voronoi_volume_A3": 12.5}, "nearest_atom_to_that_site_now_A": 1.59, "S_to_that_A": 4.99, "host_atoms_well_off_their_sites": 1, "over_the_lowest_form_eV": {"r²SCAN": 2.21}}, {"form": "C", "S": {"height_A": -1.24, "neighbours_A": {"Si": [2.16, 2.36, 2.44], "Co": [2.23]}, "next_atom_beyond_those_A": 2.73, "Voronoi_volume_A3": 16.4, "from_the_nearest_Co_site_A": 1.25, "Bader_charge_e": -1.25}, "emptiest_Co_site_before_it_was_emptied": {"height_A": -1.9, "neighbours_A": {"Si": [2.21, 2.25, 2.26, 2.27, 2.37, 2.41, 2.63]}, "next_atom_beyond_those_A": 2.93, "Voronoi_volume_A3": 12.5}, "nearest_atom_to_that_site_now_A": 1.48, "S_to_that_A": 3.23, "host_atoms_well_off_their_sites": 1, "over_the_lowest_form_eV": {"r²SCAN": 2.27}}, {"form": "D", "S": {"height_A": -1.61, "neighbours_A": {"Si": [2.19, 2.24, 2.41, 2.41, 2.65]}, "next_atom_beyond_those_A": 2.92, "Voronoi_volume_A3": 15.7, "from_the_nearest_Co_site_A": 1.06, "Bader_charge_e": -1.57}, "emptiest_Co_site_before_it_was_emptied": {"height_A": -1.16, "neighbours_A": {"N": [2.1], "Si": [2.28, 2.31, 2.42, 2.43, 2.57, 2.61]}, "next_atom_beyond_those_A": 2.83, "Voronoi_volume_A3": 12.3}, "nearest_atom_to_that_site_now_A": 1.91, "S_to_that_A": 3.08, "host_atoms_well_off_their_sites": 1, "over_the_lowest_form_eV": {"r²SCAN": 2.45}}, {"form": "E", "S": {"height_A": -1.61, "neighbours_A": {"Si": [2.17, 2.26, 2.33, 2.47, 2.7]}, "next_atom_beyond_those_A": 2.95, "Voronoi_volume_A3": 15.1, "from_the_nearest_Co_site_A": 1.24, "Bader_charge_e": -1.57, "moment_muB": 0.01}, "antisites": ["Co on Si, 2.3 Å from the empty site"], "atoms_between_sites": ["S", "Si", "Si", "Si", "Si", "Si"], "element_of_the_empty_site": "Co", "emptiest_Co_site_before_it_was_emptied": {"height_A": -2.05, "neighbours_A": {"Si": [2.21, 2.22, 2.25, 2.3, 2.3, 2.33, 2.36]}, "next_atom_beyond_those_A": 3.03, "Voronoi_volume_A3": 11.7}, "nearest_atom_to_that_site_now_A": 1.98, "S_to_that_A": 4.76, "host_atoms_well_off_their_sites": 2, "over_the_lowest_form_eV": {"r²SCAN": 3.04}}], "main_hops": [{"hop": 1, "between_forms": ["B", "C"], "atoms_that_move_A": [["S", 2.11]], "S_at_the_top": {"height_A": -1.6, "neighbours_A": {"Si": [2.17, 2.29, 2.5, 2.52], "Co": [2.67]}, "next_atom_beyond_those_A": 2.85, "Voronoi_volume_A3": 15.8, "Bader_charge_e": -1.3}, "top_over_its_two_ends_eV": {"r²SCAN": [0.8, 0.74]}, "top_over_the_lowest_form_eV": {"r²SCAN": 3.01}}, {"hop": 2, "between_forms": ["D", "E"], "atoms_that_move_A": [["Co", 2.08]], "Co_at_the_top": {"height_A": -2.21, "neighbours_A": {"Si": [2.09, 2.15, 2.23, 2.37]}, "next_atom_beyond_those_A": 2.7, "Voronoi_volume_A3": 15.3, "Bader_charge_e": -0.62, "moment_muB": 0.85}, "top_over_its_two_ends_eV": {"r²SCAN": [0.89, 0.29]}, "top_over_the_lowest_form_eV": {"r²SCAN": 3.33}}], "lowest_route_along_[-101]": {"hops_in_a_repeat": 46, "repeat_A": {"[-101]": 5.64, "[1-21]": 9.76}, "highest_hop": 2, "migration_barrier_eV": {"r²SCAN": 3.33, "PBEsol": 3.07, "RPBE": 2.93}}, "lowest_route_along_[1-21]": {"hops_in_a_repeat": 46, "repeat_A": {"[-101]": 5.64, "[1-21]": 9.76}, "highest_hop": 2, "migration_barrier_eV": {"r²SCAN": 3.33, "PBEsol": 3.07, "RPBE": 2.93}}}], "result": {"in the perfect crystal": {"migration_barrier_eV": {"r²SCAN": 2.41, "PBEsol": 2.34, "RPBE": 2.1}}, "along [-101]": {"migration_barrier_eV": {"r²SCAN": 3.33, "PBEsol": 3.07, "RPBE": 2.93}}, "along [1-21]": {"migration_barrier_eV": {"r²SCAN": 3.33, "PBEsol": 3.07, "RPBE": 2.93}}, "segregation_energy_eV_negative_if_bound": {"r²SCAN": -2.65, "PBEsol": -2.09, "RPBE": -2.4}, "easiest_top_over_the_lowest_state_in_the_perfect_crystal_eV": {"r²SCAN": 0.69, "PBEsol": 0.98, "RPBE": 0.53}, "easiest_direction_less_the_perfect_crystal_eV": {"r²SCAN": 0.92, "PBEsol": 0.72, "RPBE": 0.83}, "agreement": "The methods agree on the sign. In r²SCAN, PBEsol and RPBE the migration barrier is higher along the interface. They span 0.20 eV, or 22% of the largest.", "with_the_segregation_energy_counted": {"about": "That difference plus the segregation energy is the change in the activation energy of the flux that this defect carries, while it's dilute and in equilibrium with the perfect crystal. A strongly bound one soon fills its sites, and then gains less. Another defect may carry more.", "easiest_direction_less_the_perfect_crystal_eV": {"r²SCAN": -1.73, "PBEsol": -1.36, "RPBE": -1.58}, "agreement": "The methods agree on the sign. In r²SCAN, PBEsol and RPBE that flux has a lower activation energy along the interface. They span 0.37 eV, or 21% of the largest."}, "log10_rates": {"about": "The common logarithm of (kT/h) exp(−E/kT), per second, with that migration barrier as E. The prefactor is assumed, and entropies and correlation are left out, so it may be off by a few powers of ten. It's for a defect that is already there.", "at_100_C": {"easiest direction": {"r²SCAN": -32.1, "PBEsol": -28.6, "RPBE": -26.7, "spread": 5.4}, "perfect crystal": {"r²SCAN": -19.7, "PBEsol": -18.7, "RPBE": -15.5, "spread": 4.2}}, "at_400_C": {"easiest direction": {"r²SCAN": -11.8, "PBEsol": -9.8, "RPBE": -8.8, "spread": 3.0}, "perfect crystal": {"r²SCAN": -4.9, "PBEsol": -4.4, "RPBE": -2.6, "spread": 2.3}}}}, "structures": {"of": "S in place of Co, with one Co vacancy, at the interface, relaxed in r²SCAN", "cell_A": [[11.2757, 0.0, 0.0], [-5.6379, 9.765, 0.0], [-1.1469, 0.1713, 22.6088]], "interface_at_z_A": 11.3, "symbols": "Si Si Si Si Si Si Si Si Si Si Si Si Si Si Si Si Si Si N N N N N N N N N N N N N Al Al Al Al Al Al Al Al Al Al Al Al Al Co Co Co Co Co Co Co Co Co Si Si Si Si Si Si Si Si Si Si Si Si Si Si Si Si Si Si Si Si Si Si Si Si Si Si Si Si Si Si Si Si Si Si Si Si Si Si Si Si Si Si Si Si Si Si Si Si Si Si Si Si Si Si N N N N N N N N N N N N N Al Al Al Al Al Al Al Al Al Al Al Al Al N N N N N N N N N N N N N Al Al Al Al Al Al Al Al Al Al Al Al Al N N N N N N N N N N N N N Al Al Al Al Al Al Al Al Al Al Al Al Al Co Co Co Co Co Co Co Co Co Co Co Co Co Co Co Co Co Co Co Co Co Co Co Co Co S", "lowest_form_A": [[-1.66, 1.29, 22.55], [-3.59, 4.56, 22.59], [-5.46, 7.83, 22.55], [2.06, 1.28, 22.57], [0.18, 4.5, 22.49], [-1.71, 7.85, 22.47], [5.85, 1.31, 22.58], [3.94, 4.51, 22.59], [2.11, 7.81, 22.47], [8.86, 2.17, 1.31], [6.99, 5.48, 1.27], [5.12, 8.71, 1.32], [1.3, 2.18, 1.35], [-0.53, 5.49, 1.17], [-2.42, 8.76, 1.32], [5.07, 2.21, 1.34], [3.2, 5.46, 1.18], [1.36, 8.71, 1.2], [-2.8, 5.92, 19.61], [-0.65, 3.71, 19.62], [0.18, 6.71, 19.48], [1.49, 1.47, 19.69], [2.35, 4.53, 19.62], [3.19, 7.51, 19.62], [-2.01, 8.93, 19.64], [4.49, 2.23, 19.63], [5.42, 5.24, 19.62], [-5.02, 8.21, 19.68], [0.99, 9.7, 19.61], [7.56, 2.94, 19.61], [9.72, 0.72, 19.68], [-3.3, 7.63, 20.3], [-1.04, 5.48, 20.21], [-0.27, 8.39, 20.2], [1.12, 3.25, 20.29], [1.86, 6.28, 20.2], [2.72, 9.28, 20.29], [3.26, 0.92, 20.27], [4.09, 4.0, 20.19], [4.89, 6.96, 20.27], [0.18, 0.21, 20.4], [6.23, 1.71, 20.18], [7.14, 4.7, 20.18], [-1.97, 2.52, 20.27], [3.28, 9.76, 0.37], [6.97, 3.29, 0.58], [5.11, 6.55, 0.4], [1.34, 0.04, 0.41], [-0.55, 3.27, 0.43], [-2.42, 6.64, 0.38], [5.09, 0.06, 0.42], [3.14, 3.25, 0.44], [0.19, 6.72, 22.59], [1.35, 0.02, 2.78], [-0.53, 3.25, 2.77], [-2.41, 6.56, 2.74], [5.1, 0.03, 2.77], [3.22, 3.25, 2.79], [1.36, 6.55, 2.71], [8.88, 0.0, 2.75], [6.98, 3.26, 2.84], [5.11, 6.54, 2.74], [-0.53, 1.09, 4.35], [-2.4, 4.37, 4.16], [-4.29, 7.62, 4.33], [3.22, 1.09, 4.43], [1.35, 4.35, 4.24], [-0.53, 7.62, 4.3], [6.99, 1.07, 4.37], [5.1, 4.37, 4.26], [3.22, 7.62, 4.31], [-2.41, 8.69, 5.86], [1.37, 2.14, 5.85], [-0.52, 5.41, 5.7], [1.35, 8.7, 5.81], [5.13, 2.12, 5.88], [3.24, 5.43, 5.72], [5.1, 8.7, 5.83], [8.88, 2.06, 5.84], [6.98, 5.46, 5.74], [-4.29, 9.82, 7.47], [-0.53, 3.28, 7.14], [-2.4, 6.44, 7.11], [-0.55, 9.69, 7.33], [3.25, 3.24, 7.22], [1.33, 6.49, 7.11], [3.35, 9.67, 7.53], [7.03, 3.25, 7.08], [5.07, 6.53, 7.13], [-0.8, 7.25, 8.89], [2.96, 0.76, 10.58], [1.51, 4.07, 8.74], [3.38, 7.34, 8.87], [7.22, 0.46, 9.18], [5.22, 3.71, 8.71], [-4.64, 7.8, 8.89], [-0.53, 1.07, 8.99], [-2.5, 4.14, 8.68], [-3.09, 8.14, 10.59], [1.19, 2.44, 10.43], [-1.09, 5.35, 10.24], [-0.52, 9.0, 10.4], [5.48, 1.72, 10.36], [3.84, 4.49, 10.44], [4.97, 7.71, 10.59], [9.02, 2.12, 10.31], [7.0, 4.75, 10.3], [-3.21, 7.78, 12.34], [-1.1, 5.48, 12.07], [-0.26, 8.55, 12.14], [1.09, 3.12, 12.16], [1.9, 6.28, 12.75], [2.79, 9.28, 12.18], [3.18, 0.97, 12.37], [4.02, 4.14, 12.2], [4.94, 7.13, 12.27], [0.22, 0.23, 12.36], [6.04, 1.76, 12.14], [7.07, 4.76, 12.13], [9.19, 2.43, 12.11], [-2.84, 5.97, 12.71], [-0.69, 3.67, 12.62], [0.17, 6.77, 12.76], [1.45, 1.44, 12.95], [2.27, 4.51, 12.85], [3.16, 7.58, 12.86], [-1.94, 9.03, 12.94], [4.4, 2.33, 12.84], [5.35, 5.35, 12.78], [-4.98, 8.31, 12.9], [1.09, 9.78, 12.72], [7.46, 2.97, 12.68], [9.73, 0.68, 12.75], [-2.88, 5.96, 14.61], [-0.7, 3.72, 14.56], [0.05, 6.78, 14.67], [1.46, 1.48, 14.79], [2.33, 4.41, 14.73], [3.26, 7.58, 14.75], [-1.99, 9.02, 14.77], [4.49, 2.27, 14.71], [5.36, 5.26, 14.66], [-5.0, 8.24, 14.76], [1.03, 9.76, 14.63], [7.52, 2.98, 14.59], [9.72, 0.76, 14.67], [-3.28, 7.72, 15.3], [-1.15, 5.46, 15.21], [-0.26, 8.52, 15.28], [1.01, 3.23, 15.3], [1.89, 6.26, 15.03], [2.78, 9.29, 15.27], [3.2, 1.0, 15.34], [4.06, 4.01, 15.3], [4.95, 7.02, 15.31], [0.15, 0.23, 15.32], [6.23, 1.74, 15.24], [7.1, 4.73, 15.23], [-2.0, 2.49, 15.21], [-3.29, 7.71, 17.18], [-1.13, 5.45, 17.09], [-0.26, 8.5, 17.15], [1.03, 3.23, 17.18], [1.91, 6.25, 17.04], [2.76, 9.28, 17.16], [3.2, 0.97, 17.21], [4.08, 4.0, 17.18], [4.95, 6.99, 17.19], [0.17, 0.22, 17.21], [6.23, 1.73, 17.14], [7.12, 4.72, 17.13], [-1.99, 2.48, 17.12], [-2.84, 5.96, 17.72], [-0.69, 3.72, 17.74], [0.19, 6.72, 17.61], [1.46, 1.48, 17.79], [2.33, 4.53, 17.71], [3.18, 7.5, 17.7], [-2.0, 8.97, 17.75], [4.5, 2.24, 17.74], [5.39, 5.25, 17.74], [-5.03, 8.23, 17.78], [1.03, 9.73, 17.73], [7.56, 2.96, 17.72], [9.71, 0.73, 17.77], [5.1, 8.69, 3.57], [8.86, 2.15, 3.57], [6.98, 5.47, 3.51], [-2.42, 8.71, 3.59], [1.35, 2.17, 3.59], [-0.51, 5.47, 3.42], [1.34, 8.7, 3.49], [5.1, 2.16, 3.63], [3.22, 5.46, 3.45], [-4.29, 7.62, 6.7], [-0.52, 1.06, 6.7], [-2.4, 4.31, 6.4], [-0.51, 7.56, 6.64], [3.25, 1.05, 6.82], [1.38, 4.36, 6.56], [3.18, 7.59, 6.65], [7.03, 1.0, 6.93], [5.12, 4.39, 6.58], [-3.01, 6.34, 9.29], [-4.92, 9.6, 10.36], [-0.53, 3.34, 9.36], [3.39, 2.58, 9.42], [5.36, 5.94, 9.27], [3.51, 9.43, 10.0], [7.12, 2.69, 9.24], [2.1, 5.81, 10.01]], "top_of_the_easiest_route_A": [[-1.66, 1.29, 22.55], [-3.59, 4.56, 22.59], [-5.46, 7.83, 22.55], [2.06, 1.28, 22.57], [0.18, 4.5, 22.49], [-1.71, 7.85, 22.47], [5.85, 1.31, 22.58], [3.94, 4.51, 22.59], [2.11, 7.81, 22.47], [8.86, 2.17, 1.31], [6.99, 5.48, 1.27], [5.12, 8.71, 1.32], [1.3, 2.18, 1.35], [-0.53, 5.49, 1.17], [-2.42, 8.76, 1.32], [5.07, 2.21, 1.34], [3.2, 5.46, 1.18], [1.36, 8.71, 1.2], [-2.8, 5.92, 19.61], [-0.65, 3.71, 19.62], [0.18, 6.71, 19.48], [1.49, 1.47, 19.69], [2.35, 4.53, 19.62], [3.19, 7.51, 19.62], [-2.01, 8.93, 19.64], [4.49, 2.23, 19.63], [5.42, 5.24, 19.62], [-5.02, 8.21, 19.68], [0.99, 9.7, 19.61], [7.56, 2.94, 19.61], [9.72, 0.72, 19.68], [-3.3, 7.63, 20.3], [-1.04, 5.48, 20.21], [-0.27, 8.39, 20.2], [1.12, 3.25, 20.29], [1.86, 6.28, 20.2], [2.72, 9.28, 20.29], [3.26, 0.92, 20.27], [4.09, 4.0, 20.19], [4.89, 6.96, 20.27], [0.18, 0.21, 20.4], [6.23, 1.71, 20.18], [7.14, 4.7, 20.18], [-1.97, 2.52, 20.27], [3.28, 9.76, 0.37], [6.97, 3.29, 0.58], [5.11, 6.55, 0.4], [1.34, 0.04, 0.41], [-0.55, 3.27, 0.43], [-2.42, 6.64, 0.38], [5.09, 0.06, 0.42], [3.14, 3.25, 0.44], [0.19, 6.72, 22.59], [1.34, 0.01, 2.78], [-0.53, 3.23, 2.77], [-2.42, 6.56, 2.73], [5.09, 0.01, 2.77], [3.21, 3.23, 2.79], [1.36, 6.54, 2.7], [8.89, -0.01, 2.75], [6.96, 3.24, 2.84], [5.09, 6.52, 2.74], [-0.53, 1.04, 4.38], [-2.39, 4.37, 4.09], [-4.29, 7.6, 4.37], [3.19, 1.06, 4.46], [1.34, 4.33, 4.3], [-0.53, 7.6, 4.24], [6.98, 1.05, 4.36], [5.08, 4.35, 4.22], [3.22, 7.58, 4.32], [-2.46, 8.68, 5.84], [1.33, 2.08, 5.91], [-0.5, 5.4, 5.68], [1.35, 8.66, 5.8], [5.09, 2.04, 5.88], [3.2, 5.36, 5.74], [5.14, 8.61, 5.85], [8.87, 1.99, 5.83], [6.95, 5.4, 5.74], [-4.37, 9.7, 7.68], [-0.58, 3.18, 7.13], [-2.4, 6.33, 7.02], [-0.52, 9.7, 7.31], [3.23, 3.2, 7.23], [1.35, 6.52, 7.14], [3.28, 9.56, 7.4], [7.03, 3.22, 7.04], [5.06, 6.39, 7.17], [-1.43, 7.81, 8.6], [2.7, 0.9, 10.66], [1.73, 4.24, 8.93], [2.44, 6.18, 10.39], [7.51, 0.57, 9.2], [5.27, 3.86, 8.72], [-4.99, 7.54, 8.99], [-0.61, 1.22, 8.99], [-2.48, 4.26, 8.54], [-3.22, 8.29, 10.45], [1.11, 2.55, 10.44], [-1.2, 5.47, 10.29], [0.09, 8.98, 10.42], [5.49, 1.77, 10.22], [3.9, 4.38, 10.51], [4.67, 8.06, 10.66], [9.12, 2.44, 10.27], [7.02, 4.81, 10.23], [-3.2, 7.86, 12.23], [-1.12, 5.53, 12.11], [-0.18, 8.61, 12.18], [1.06, 3.18, 12.2], [1.98, 6.27, 12.18], [2.78, 9.28, 12.36], [3.13, 1.03, 12.4], [4.08, 4.12, 12.27], [4.95, 7.19, 12.26], [0.18, 0.28, 12.4], [6.06, 1.77, 12.09], [7.05, 4.83, 12.08], [9.21, 2.48, 12.09], [-2.86, 6.06, 12.68], [-0.71, 3.72, 12.65], [0.21, 6.8, 12.68], [1.42, 1.49, 12.98], [2.3, 4.51, 12.8], [3.19, 7.6, 12.88], [-1.92, 9.07, 12.86], [4.44, 2.31, 12.83], [5.37, 5.41, 12.78], [-4.97, 8.36, 12.86], [1.11, 9.85, 12.8], [7.44, 3.01, 12.63], [9.71, 0.73, 12.78], [-2.87, 6.02, 14.59], [-0.7, 3.75, 14.57], [0.18, 6.78, 14.59], [1.47, 1.52, 14.82], [2.32, 4.51, 14.67], [3.21, 7.51, 14.74], [-1.97, 9.02, 14.72], [4.49, 2.29, 14.71], [5.38, 5.3, 14.66], [-5.0, 8.27, 14.74], [1.02, 9.81, 14.68], [7.52, 3.02, 14.56], [9.72, 0.79, 14.7], [-3.28, 7.75, 15.28], [-1.13, 5.5, 15.17], [-0.24, 8.53, 15.25], [1.01, 3.27, 15.3], [1.9, 6.27, 15.25], [2.78, 9.3, 15.24], [3.21, 1.01, 15.32], [4.07, 4.04, 15.27], [4.96, 7.04, 15.3], [0.16, 0.26, 15.32], [6.23, 1.78, 15.26], [7.12, 4.76, 15.22], [-2.01, 2.52, 15.22], [-3.29, 7.73, 17.16], [-1.12, 5.48, 17.06], [-0.26, 8.5, 17.12], [1.04, 3.25, 17.18], [1.91, 6.26, 17.12], [2.77, 9.28, 17.15], [3.21, 0.98, 17.2], [4.08, 4.01, 17.16], [4.95, 7.01, 17.18], [0.17, 0.23, 17.21], [6.24, 1.75, 17.15], [7.12, 4.74, 17.12], [-1.99, 2.5, 17.13], [-2.83, 5.98, 17.72], [-0.69, 3.74, 17.73], [0.17, 6.74, 17.64], [1.47, 1.49, 17.79], [2.34, 4.52, 17.74], [3.2, 7.52, 17.73], [-2.0, 8.98, 17.75], [4.5, 2.25, 17.74], [5.4, 5.26, 17.73], [-5.02, 8.25, 17.79], [1.03, 9.74, 17.72], [7.56, 2.98, 17.73], [9.71, 0.74, 17.77], [5.12, 8.66, 3.57], [8.87, 2.13, 3.56], [6.97, 5.46, 3.5], [-2.43, 8.7, 3.57], [1.34, 2.15, 3.63], [-0.5, 5.45, 3.4], [1.36, 8.68, 3.47], [5.08, 2.13, 3.62], [3.19, 5.43, 3.45], [-4.28, 7.52, 6.81], [-0.56, 0.96, 6.74], [-2.39, 4.24, 6.3], [-0.56, 7.56, 6.51], [3.15, 0.98, 6.93], [1.32, 4.33, 6.69], [3.21, 7.51, 6.6], [7.03, 0.99, 6.85], [5.1, 4.27, 6.52], [-3.01, 6.4, 9.24], [-5.07, 9.7, 10.4], [-0.44, 3.61, 9.31], [-1.52, 9.84, 9.34], [3.43, 2.59, 9.41], [4.03, 6.84, 9.09], [7.18, 2.77, 9.23], [0.44, 6.93, 9.76]]}, "notes_on_the_results": {"doubts": ["For S in place of Co, with one Co vacancy, at the interface: its route along [-101] passes a form with an atom on another element's site, and such routes weren't sought systematically.", "For S in place of Co, with one Co vacancy, at the interface: its route along [1-21] passes a form with an atom on another element's site, and such routes weren't sought systematically.", "For S in place of Co, with one Co vacancy, at the interface: the final single point at its highest point along [-101] is magnetic, which lowers it by 0.09 eV in r²SCAN, and it wasn't relaxed in that state.", "For S in place of Co, with one Co vacancy, at the interface: the final single point at its highest point along [1-21] is magnetic, which lowers it by 0.09 eV in r²SCAN, and it wasn't relaxed in that state.", "For S in place of Co, with one Co vacancy, in the perfect crystal: its route in any direction passes a form with an atom on another element's site, and such routes weren't sought systematically.", "At the interface a lone Co vacancy's lowest route passes through antisites in r²SCAN. Those weren't sought systematically beside the guest, so the guest's barrier may be too high, and its values don't compare with that vacancy's."]}, "run_times": ["search for forms and paths on the learned potential PET-MAD (211 atoms): 21,347 s on 16 vCPUs (AMD EPYC).", "r²SCAN relaxations of forms, paths and saddles in the DFT code, 26 runs (211 atoms): 11 to 361 s each on one H100.", "force constants on the learned potential PET-MAD, from which DFT's optimiser starts, 21 runs (211 atoms): 79 to 1,033 s each on 8 vCPUs (AMD EPYC, AMD EPYC 9755, Intel Xeon).", "search for forms and paths on the learned potential PET-MAD, 22 runs (95 to 211 atoms): 4 to 5,993 s each on 8 vCPUs (AMD EPYC, Intel Xeon).", "r²SCAN single point, with a search for lower electronic states, in the DFT code, 9 runs (211 to 324 atoms): 52 to 83 s each on one H100.", "PBEsol stresses of the perfect crystal, for its lattice, in the DFT code (3 atoms): 6 s on 16 vCPUs (AMD EPYC).", "PBEsol single point, with a search for lower electronic states, in the DFT code, 2 runs (211 atoms): 29 to 32 s each on one H100.", "RPBE stresses of the perfect crystal, for its lattice, in the DFT code (3 atoms): 6 s on 16 vCPUs (AMD EPYC).", "RPBE single point, with a search for lower electronic states, in the DFT code, 2 runs (211 atoms): 30 to 37 s each on one H100.", "r²SCAN single point, with a search for lower electronic states, in the DFT code (212 atoms): 70 s on one H200.", "PBEsol single point, with a search for lower electronic states, in the DFT code (212 atoms): 24 s on one H200.", "RPBE single point, with a search for lower electronic states, in the DFT code (212 atoms): 23 s on one H200.", "r²SCAN relaxations of forms, paths and saddles in the DFT code, 10 runs (95 atoms): 90 to 1,201 s each on 8 vCPUs (AMD EPYC, Intel Xeon).", "r²SCAN single point, with a search for lower electronic states, in the DFT code, 8 runs (95 to 96 atoms): 340 to 913 s each on 8 vCPUs (AMD EPYC, Intel Xeon).", "PBEsol single point, with a search for lower electronic states, in the DFT code, 4 runs (95 to 96 atoms): 219 to 335 s each on 8 vCPUs (AMD EPYC, AMD EPYC 9755).", "RPBE single point, with a search for lower electronic states, in the DFT code, 4 runs (95 to 96 atoms): 174 to 389 s each on 8 vCPUs (AMD EPYC, AMD EPYC 9755).", "r²SCAN relaxation (95 atoms): 61 s on 8 vCPUs (AMD EPYC).", "r²SCAN relaxation (323 atoms): 16 s on one H100."]}